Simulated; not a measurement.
{"formula": "Tl2YNpO6", "space_group": "Fm-3m", "property": "Bader charges", "method": {"name": "r²SCAN, with Bader's analysis of the density", "program": "our DFT code", "known_error": "In our tests on over 100 crystals, our DFT code's and VASP's mean charges of an element differed by 0.01 e in the median, and by about 0.3 e at most, in perchlorates, where our DFT code's match a calculation with all the electrons."}, "notes": ["A Bader charge is not an oxidation state: in a salt it's usually smaller, and in an alloy it also counts how the atoms share the space.", "Our own script averages the atoms' charges, and gives any maximum of the density on a bond between two like atoms of a non-metal or metalloid to those atoms.", "The values leave out spin–orbit coupling.", "The remaining notes are on the crystal's structure and ground state.", "The ground state's two gaps alone don't show whether spin–orbit coupling has inverted the bands.", "Where empty 5f levels set the gap, that in r²SCAN can be far narrower than a hybrid functional's, and we haven't tested it against measurement.", "With spin–orbit coupling a gap in r²SCAN is usually too narrow, unless the bands are inverted, so it needn't be nearer the real one than the gap without."], "structure": {"cell": {"a": 8.594}, "sites": [["Tl", "8c", 0.25, 0.25, 0.25], ["Y", "4a", 0, 0, 0], ["Np", "4b", 0.5, 0.5, 0.5], ["O", "24e", 0.2646, 0, 0]], "relaxed_in": "r²SCAN", "starting_structure": "a calculated one from the Alexandria database"}, "values": {"mean_charges_e": {"Tl": 0.77, "Y": 2.28, "Np": 2.93, "O": -1.12}, "mean_basin_volumes_Å3": {"Tl": 24.9, "Y": 12.5, "Np": 12.9, "O": 13.9}}, "ground_state": {"method": "r²SCAN", "program": "our DFT code", "energy_above_hull_meV_per_atom": 86, "magnetic_order": "none"}, "run_times": {"this_property": ["Our DFT code, r²SCAN single point with Bader charges (10 atoms, 6×6×6 k-mesh): 11 s on 4 vCPUs (Intel Xeon)."]}}